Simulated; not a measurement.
{"reaction": "Sn(acac)2 → Sn(acac) + acac", "what": "Loss of acac from bis(acetylacetonato)tin as a radical, in the gas", "ligands": {"acac": "acetylacetonato"}, "about": "Each species is calculated as one uncharged molecule in vacuum, in its lowest form found, whatever its form in a real solid, liquid or vapour. Molecules are chosen to fill series, and some have never been made.", "series": ["Loss of acac from M(acac)2 as a radical, in the gas", "Loss of X from SnX2 as a radical, in the gas"], "method": {"program": "The DFT code, in Gaussian basis sets, with all electrons and scalar relativity (X2C).", "structures": "Shapes, conformers and spins were searched with the learned potential OrbMol-v2. The lowest few of each spin were then relaxed in PBE0-D3(BJ), which also gave the harmonic vibrations. That used x2c-TZVPPall on C and H, and the energies' basis on other atoms.", "energies": "Single points on those structures, each with a search for lower electronic states, in x2c-TZVPPall (quadruple zeta from K on) with added diffuse functions, and with no counterpoise correction. Open shells are unrestricted, and so is a singlet where that lowers it. Each species has the spin that is lowest in ωB97M-V, which is the main method. ωB97M(2) is a double hybrid.", "CCSD(T)": "On restricted Hartree–Fock orbitals, in x2c-TZVPPall, plus MP2's change on going to x2c-QZVPPall with added diffuse functions. Hf to Hg instead have cc-pwCVTZ-PP and cc-pwCVQZ-PP, with core potentials. The valence is correlated, with any shells just under it, and the rest is frozen. It isn't extrapolated to a complete basis.", "thermal_terms": "An ideal gas at 1 bar, of rigid rotors with PBE0-D3(BJ)'s unscaled harmonic vibrations. The entropy of modes under about 100 cm⁻¹ is damped by Grimme's formula. Only one conformer counts, so entropies and free energies of floppy molecules are rough. All the methods share these terms, and the spin–orbit shift.", "charges_and_bond_orders": "Intrinsic charges and spin populations come from the DFT code's own form of intrinsic atomic orbitals, and bond orders are Wiberg–Mayer indices in similar orbitals.", "spin_orbit_coupling": "Its shift is that of self-consistent two-component PBE0, in a triple-zeta basis with spin–orbit core potentials on heavy atoms. A light degenerate radical has its first-order lowering instead, and a free F, Cl or Br atom has its hydride's shift plus that lowering (an atom's from the DFT code's built-in PBE atom)."}, "check_against_measurements": "This reaction counts as unchecked, as the check had too few cases like it. On 36 measured main-group bond enthalpies (nearly all to H, halogens or alkyls, and none of them to Ga or In), ωB97M-V is off by a mean of 10 kJ/mol (3.1%), and passes the marks that were set beforehand.", "check_of_the_search": "Of 139 random reactions that were searched again, with 2.5 times the effort and other random starts, 0 of 263 species and 2 of 32 saddles came out over 4 kJ/mol lower. The largest fall in a barrier was 41 kJ/mol (13%). The reaction enthalpies moved by a mean of 0.1 kJ/mol (0.04%). That leaves out 1 whose repeat hadn't ended.", "products_less_reactants": {"enthalpy_at_298_K_kJ_per_mol": {"ωB97M-V": 351.5, "PBE0-D3(BJ)": 336.8, "r²SCAN-D4": 344.5, "ωB97M(2)": 357.2, "CCSD(T)": 350.5}, "agreement": "The 5 values agree on its sign. They span 20 kJ/mol, or 6% of ωB97M-V's.", "its_parts_kJ_per_mol": {"ωB97M-V electronic energy": 362.7, "spin–orbit shift": -1.8, "PBE0-D3(BJ) zero-point energy": -10.2, "heating to 298 K": 0.8}, "PBE0-D3(BJ)_entropy_at_298_K_J_per_mol_K": 212, "ωB97M-V_Gibbs_energy_at_1_bar_kJ_per_mol": {"298 K": 288, "500 K": 244, "700 K": 201}, "D3(BJ)_dispersion's_part_of_PBE0's_value_kJ_per_mol": 20.3}, "the_broken_bond_in_PBE0-D3(BJ)": {"ligand": "acac", "binds": "by 2 of its 2 possible donor atoms", "distances_Å": {"Sn–O": [2.145, 2.272]}, "sum_of_those_bonds'_orders": 0.82, "ligand's_intrinsic_charge_e": -0.49, "ligand's_Bader_charge_e": -0.73, "electronic_energy_to_part_the_unrelaxed_fragments_kJ_per_mol": 414, "their_relaxation_afterwards_kJ_per_mol": {"the rest": -8, "the ligand": -59}}, "ceilings_on_the_rate": {"method": "A rough ceiling, as no path was searched: the equilibrium constant, times the rate at which the two products would rejoin if every collision of hard spheres 5 Å across did so, and at most kT/h. A barrier to rejoining, a change of spin or the need to line up makes the real rate lower, perhaps by powers of ten. It's the forward rate alone, in the high-pressure limit, so a small molecule at a reactor's pressure can be far slower, and a surface far faster. The rates aren't checked against measurements, and an error of 10 kJ/mol changes one 8-fold at 300 °C. The methods share their entropies, whose error can be tenfold too, and isn't in the spread.", "200 °C": {"log10_of_the_rate_per_s": {"ωB97M-V": -17.9, "PBE0-D3(BJ)": -16.3, "r²SCAN-D4": -17.2, "ωB97M(2)": -18.6, "CCSD(T)": -17.8}, "spread_across_methods_in_powers_of_ten": 2.3, "in_ωB97M-V": {"set_by": "the products' parting", "ΔH_kJ_per_mol": 350, "log10_of_the_prefactor_of_exp(−ΔH/RT)_per_s": 20.7}}, "300 °C": {"log10_of_the_rate_per_s": {"ωB97M-V": -11.2, "PBE0-D3(BJ)": -9.8, "r²SCAN-D4": -10.5, "ωB97M(2)": -11.7, "CCSD(T)": -11.1}, "spread_across_methods_in_powers_of_ten": 1.9, "in_ωB97M-V": {"set_by": "the products' parting", "ΔH_kJ_per_mol": 349, "log10_of_the_prefactor_of_exp(−ΔH/RT)_per_s": 20.6}}, "400 °C": {"log10_of_the_rate_per_s": {"ωB97M-V": -6.4, "PBE0-D3(BJ)": -5.3, "r²SCAN-D4": -5.9, "ωB97M(2)": -6.9, "CCSD(T)": -6.4}, "spread_across_methods_in_powers_of_ten": 1.6, "in_ωB97M-V": {"set_by": "the products' parting", "ΔH_kJ_per_mol": 347, "log10_of_the_prefactor_of_exp(−ΔH/RT)_per_s": 20.5}}}, "species": [{"species": "Sn(acac)2", "name": "bis(acetylacetonato)tin", "formula": "C10H14O4Sn", "spin": "singlet", "spins_tried": ["singlet", "triplet"], "starts_relaxed": {"by the learned potential": 38, "by DFT, until clearly higher": 4}, "in_PBE0-D3(BJ)": {"bonds_to_the_centre": [{"ligand": "acac", "count": 2, "binds": "by 2 of its 2 possible donor atoms", "distances_Å": {"Sn–O": [2.145, 2.272]}, "sum_of_those_bonds'_orders": 0.82, "ligand's_intrinsic_charge_e": -0.49}], "angles_degrees": {"O–Sn–O": [78, 79, 90, 147]}, "centre's_charge_e": {"intrinsic": 0.99, "Bader": 1.46}, "dipole_moment_D": 3.69, "highest_filled_level_eV": -6.71, "orbital_gap_eV": 5.43, "zero_point_energy_kJ_per_mol": 589.9, "entropy_at_298_K_J_per_mol_K": 572, "strongest_harmonic_infrared_bands_[cm⁻¹,km/mol]": [[1446, 286], [1500, 118], [1574, 797], [1644, 568], [1669, 558]], "atoms_Å": "Sn 0.000 0.000 0.000; C 2.046 -3.456 -2.074; C 1.921 -2.133 -1.377; O 0.903 -1.979 -0.655; C 2.931 -1.173 -1.555; C 2.976 0.056 -0.909; C 4.178 0.935 -1.076; O 2.071 0.538 -0.152; H 1.219 -3.555 -2.781; H 1.939 -4.258 -1.342; H 2.990 -3.566 -2.605; H 3.770 -1.436 -2.183; H 3.860 1.882 -1.518; H 4.944 0.481 -1.700; H 4.594 1.162 -0.092; C 0.595 4.344 -1.098; C 0.315 2.885 -1.308; O -0.102 2.249 -0.307; C 0.514 2.332 -2.585; C 0.219 1.019 -2.932; C 0.346 0.587 -4.361; O -0.169 0.103 -2.136; H 0.860 4.860 -2.019; H 1.414 4.439 -0.381; H -0.280 4.816 -0.649; H 0.852 2.991 -3.371; H 0.647 1.400 -5.018; H 1.079 -0.221 -4.419; H -0.610 0.180 -4.697"}}, {"species": "Sn(acac)", "name": "(acetylacetonato)tin", "formula": "C5H7O2Sn", "spin": "doublet", "⟨S²⟩_in_ωB97M-V": 0.754, "spins_tried": ["doublet", "quartet"], "starts_relaxed": {"by the learned potential": 50, "by DFT, until clearly higher": 2}, "in_PBE0-D3(BJ)": {"bonds_to_the_centre": [{"ligand": "acac", "count": 1, "binds": "by 2 of its 2 possible donor atoms", "distances_Å": {"Sn–O": [2.161, 2.161]}, "sum_of_those_bonds'_orders": 0.98, "ligand's_intrinsic_charge_e": -0.43}], "angles_degrees": {"O–Sn–O": [84]}, "centre's_charge_e": {"intrinsic": 0.43, "Bader": 0.72}, "centre's_intrinsic_spin_population": 0.96, "dipole_moment_D": 3.03, "highest_filled_level_eV": -3.97, "orbital_gap_eV": 2.34, "zero_point_energy_kJ_per_mol": 294.0, "entropy_at_298_K_J_per_mol_K": 410, "strongest_harmonic_infrared_bands_[cm⁻¹,km/mol]": [[1386, 57], [1425, 252], [1473, 71], [1570, 367], [1653, 702]], "atoms_Å": "Sn 0.000 0.000 0.000; C -3.558 -1.447 2.258; C -2.751 -1.001 1.078; O -1.549 -0.694 1.338; C -3.356 -0.954 -0.181; C -2.743 -0.562 -1.375; C -3.542 -0.571 -2.641; O -1.540 -0.185 -1.505; H -3.073 -2.313 2.712; H -4.582 -1.701 1.991; H -3.562 -0.653 3.006; H -4.393 -1.248 -0.237; H -4.567 -0.901 -2.486; H -3.543 0.434 -3.068; H -3.053 -1.225 -3.365"}}, {"species": "acac", "name": "the neutral radical of the acetylacetonato ligand", "formula": "C5H7O2", "smiles": "CC(=O)C=C(C)[O]", "spin": "doublet", "⟨S²⟩_in_ωB97M-V": 0.77}], "run_times": ["search over shapes, conformers and spins, with the learned potential OrbMol-v2, 3 runs (14 to 29 atoms): 49 to 235 s each on 4 vCPUs (AMD EPYC).", "PBE0-D3(BJ) relaxations and vibrations, in the DFT code (29 atoms): 495 s on 16 vCPUs (AMD EPYC).", "single points in four functionals, with PBE0's charges and bond orders, in the DFT code (29 atoms): 102 s on 16 vCPUs (AMD EPYC).", "PBE0-D3(BJ) relaxations and vibrations, in the DFT code (15 atoms): 197 s on 8 vCPUs (AMD EPYC).", "single points in four functionals, with PBE0's charges and bond orders, in the DFT code (15 atoms): 113 s on 8 vCPUs (AMD EPYC).", "PBE0-D3(BJ) relaxations and vibrations, in the DFT code (14 atoms): 62 s on 4 vCPUs (AMD EPYC).", "single points in four functionals, with PBE0's charges and bond orders, in the DFT code (14 atoms): 60 s on 4 vCPUs (AMD EPYC).", "PBE0 single points without and with spin–orbit coupling, in the DFT code (29 atoms): 12 s on 16 vCPUs (AMD EPYC).", "CCSD(T) in a triple-zeta basis, and MP2 in a quadruple-zeta one, in the DFT code (29 atoms): 57 s on one H100.", "PBE0 single points without and with spin–orbit coupling, in the DFT code, 2 runs (14 to 15 atoms): 92 to 97 s each on 4 vCPUs (AMD EPYC).", "CCSD(T) in a triple-zeta basis, and MP2 in a quadruple-zeta one, in the DFT code, in which at least one calculation stopped for want of memory (15 atoms): 152 s on 16 vCPUs (AMD EPYC).", "CCSD(T) in a triple-zeta basis, and MP2 in a quadruple-zeta one, in the DFT code (15 atoms): 595 s on 32 vCPUs (AMD EPYC).", "CCSD(T) in a triple-zeta basis, and MP2 in a quadruple-zeta one, in the DFT code (14 atoms): 330 s on 16 vCPUs (AMD EPYC).", "PBE0-D3(BJ) single points of the two unrelaxed fragments, in the DFT code (15 atoms): 14 s on 8 vCPUs (AMD EPYC)."]}